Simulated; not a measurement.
{"reaction": "Sc(OH)3 → Sc(OH)2 + OH", "what": "Loss of OH from trihydroxoscandium as a radical, in the gas", "ligands": {"OH": "hydroxo"}, "about": "Each species is calculated as one uncharged molecule in vacuum, in its lowest form found, whatever its form in a real solid, liquid or vapour. Molecules are chosen to fill series, and some have never been made.", "series": ["Loss of OH from M(OH)3 as a radical, in the gas", "Loss of X from ScX3 as a radical, in the gas", "Loss of OH from Sc(OH)Z2 as a radical, in the gas"], "method": {"program": "The DFT code, in Gaussian basis sets, with all electrons and scalar relativity (X2C).", "structures": "Shapes, conformers and spins were searched with the learned potential OrbMol-v2. The lowest few of each spin were then relaxed in PBE0-D3(BJ), which also gave the harmonic vibrations. That used x2c-TZVPPall on C and H, and the energies' basis on other atoms.", "energies": "Single points on those structures, each with a search for lower electronic states, in x2c-TZVPPall (quadruple zeta from K on) with added diffuse functions, and with no counterpoise correction. Open shells are unrestricted, and so is a singlet where that lowers it. Each species has the spin that is lowest in ωB97M-V, which is the main method. ωB97M(2) is a double hybrid. Its second-order term can fail badly for a partly filled d shell, above all in the first row.", "CCSD(T)": "On restricted Hartree–Fock orbitals, in x2c-TZVPPall, plus MP2's change on going to x2c-QZVPPall with added diffuse functions. Hf to Hg instead have cc-pwCVTZ-PP and cc-pwCVQZ-PP, with core potentials. The valence is correlated, with any shells just under it, and the rest is frozen. It isn't extrapolated to a complete basis.", "thermal_terms": "An ideal gas at 1 bar, of rigid rotors with PBE0-D3(BJ)'s unscaled harmonic vibrations. The entropy of modes under about 100 cm⁻¹ is damped by Grimme's formula. Only one conformer counts, so entropies and free energies of floppy molecules are rough. All the methods share these terms, and the spin–orbit shift.", "charges_and_bond_orders": "Intrinsic charges and spin populations come from the DFT code's own form of intrinsic atomic orbitals, and bond orders are Wiberg–Mayer indices in similar orbitals.", "spin_orbit_coupling": "Only degenerate radicals' first-order lowering is counted, from their PBE0 orbitals, or for a free atom from the DFT code's built-in PBE atom."}, "check_against_measurements": "This reaction counts as unchecked, as the check had too few cases like it. On 30 measured transition metals' bond enthalpies (nearly all to F, Cl or methyl, and none of them to Zr or Hf), ωB97M-V is off by a mean of 18 kJ/mol (4.8%), and passes the marks that were set beforehand.", "check_of_the_search": "Of 139 random reactions that were searched again, with 2.5 times the effort and other random starts, 0 of 263 species and 2 of 32 saddles came out over 4 kJ/mol lower. The largest fall in a barrier was 41 kJ/mol (13%). The reaction enthalpies moved by a mean of 0.1 kJ/mol (0.04%). That leaves out 1 whose repeat hadn't ended.", "products_less_reactants": {"enthalpy_at_298_K_kJ_per_mol": {"ωB97M-V": 527.0, "PBE0-D3(BJ)": 509.6, "r²SCAN-D4": 515.9, "ωB97M(2)": 522.3, "CCSD(T)": 536.8}, "agreement": "The 5 values agree on its sign. They span 27 kJ/mol, or 5% of ωB97M-V's.", "its_parts_kJ_per_mol": {"ωB97M-V electronic energy": 535.2, "spin–orbit shift": -0.8, "PBE0-D3(BJ) zero-point energy": -10.0, "heating to 298 K": 2.6}, "PBE0-D3(BJ)_entropy_at_298_K_J_per_mol_K": 139, "ωB97M-V_Gibbs_energy_at_1_bar_kJ_per_mol": {"298 K": 486, "500 K": 457, "700 K": 430}, "D3(BJ)_dispersion's_part_of_PBE0's_value_kJ_per_mol": 2.8}, "the_broken_bond_in_PBE0-D3(BJ)": {"ligand": "OH", "distances_Å": {"Sc–O": 1.875}, "bond_order": 0.91, "relaxed_force_constant_N_per_m": 297, "ligand's_intrinsic_charge_e": -0.5, "ligand's_Bader_charge_e": -0.71, "electronic_energy_to_part_the_unrelaxed_fragments_kJ_per_mol": 527, "their_relaxation_afterwards_kJ_per_mol": {"the rest": -8, "the ligand": -1}}, "ceilings_on_the_rate": {"method": "A rough ceiling, as no path was searched: the equilibrium constant, times the rate at which the two products would rejoin if every collision of hard spheres 5 Å across did so, and at most kT/h. A barrier to rejoining, a change of spin or the need to line up makes the real rate lower, perhaps by powers of ten. It's the forward rate alone, in the high-pressure limit, so a small molecule at a reactor's pressure can be far slower, and a surface far faster. The rates aren't checked against measurements, and an error of 10 kJ/mol changes one 8-fold at 300 °C. The methods share their entropies, whose error can be tenfold too, and isn't in the spread.", "200 °C": {"log10_of_the_rate_per_s": {"ωB97M-V": -40.9, "PBE0-D3(BJ)": -39.0, "r²SCAN-D4": -39.7, "ωB97M(2)": -40.4, "CCSD(T)": -42.0}, "spread_across_methods_in_powers_of_ten": 3.0, "in_ωB97M-V": {"set_by": "the products' parting", "ΔH_kJ_per_mol": 526, "log10_of_the_prefactor_of_exp(−ΔH/RT)_per_s": 17.2}}, "300 °C": {"log10_of_the_rate_per_s": {"ωB97M-V": -30.8, "PBE0-D3(BJ)": -29.2, "r²SCAN-D4": -29.8, "ωB97M(2)": -30.4, "CCSD(T)": -31.7}, "spread_across_methods_in_powers_of_ten": 2.5, "in_ωB97M-V": {"set_by": "the products' parting", "ΔH_kJ_per_mol": 525, "log10_of_the_prefactor_of_exp(−ΔH/RT)_per_s": 17.1}}, "400 °C": {"log10_of_the_rate_per_s": {"ωB97M-V": -23.7, "PBE0-D3(BJ)": -22.3, "r²SCAN-D4": -22.8, "ωB97M(2)": -23.3, "CCSD(T)": -24.5}, "spread_across_methods_in_powers_of_ten": 2.1, "in_ωB97M-V": {"set_by": "the products' parting", "ΔH_kJ_per_mol": 524, "log10_of_the_prefactor_of_exp(−ΔH/RT)_per_s": 17.0}}}, "species": [{"species": "Sc(OH)3", "name": "trihydroxoscandium", "formula": "H3O3Sc", "spin": "singlet", "starts_relaxed": {"by the learned potential": 32, "by DFT, until clearly higher": 3}, "in_PBE0-D3(BJ)": {"bonds_to_the_centre": [{"ligand": "OH", "count": 3, "distances_Å": {"Sc–O": 1.874}, "bond_order": 0.91, "relaxed_force_constant_N_per_m": 298, "ligand's_intrinsic_charge_e": -0.5}], "angles_degrees": {"O–Sc–O": [120]}, "centre's_charge_e": {"intrinsic": 1.49, "Bader": 2.14}, "dipole_moment_D": 0.0, "highest_filled_level_eV": -8.27, "orbital_gap_eV": 6.87, "zero_point_energy_kJ_per_mol": 98.0, "entropy_at_298_K_J_per_mol_K": 341, "strongest_harmonic_infrared_bands_[cm⁻¹,km/mol]": [[158, 64], [244, 399], [398, 450], [732, 657], [4015, 442]], "atoms_Å": "Sc 0.000 0.000 0.000; O -0.184 -1.130 1.484; H -0.479 -1.455 2.328; O 1.115 -0.496 -1.423; H 1.723 -1.009 -1.945; O -0.931 1.626 -0.062; H -1.243 2.465 -0.383"}}, {"species": "Sc(OH)2", "name": "dihydroxoscandium", "formula": "H2O2Sc", "spin": "doublet", "⟨S²⟩_in_ωB97M-V": 0.75, "starts_relaxed": {"by the learned potential": 32, "by DFT, until clearly higher": 5}, "in_PBE0-D3(BJ)": {"bonds_to_the_centre": [{"ligand": "OH", "count": 2, "distances_Å": {"Sc–O": 1.848}, "bond_order": 1.0, "relaxed_force_constant_N_per_m": 349, "ligand's_intrinsic_charge_e": -0.45}], "angles_degrees": {"O–Sc–O": [128]}, "centre's_charge_e": {"intrinsic": 0.9, "Bader": 1.45}, "centre's_intrinsic_spin_population": 1.01, "dipole_moment_D": 0.71, "highest_filled_level_eV": -4.29, "orbital_gap_eV": 2.73, "zero_point_energy_kJ_per_mol": 65.5, "entropy_at_298_K_J_per_mol_K": 297, "strongest_harmonic_infrared_bands_[cm⁻¹,km/mol]": [[316, 129], [339, 169], [703, 119], [741, 219], [4009, 397]], "atoms_Å": "Sc 0.000 0.000 0.000; O 1.509 -0.417 0.981; H 2.061 -0.726 1.692; O -1.764 -0.246 0.490; H -2.530 -0.487 1.002"}}, {"species": "OH", "name": "hydroxyl radical", "formula": "HO", "smiles": "[OH]", "spin": "doublet", "⟨S²⟩_in_ωB97M-V": 0.753}], "run_times": ["search over shapes, conformers and spins, with the learned potential OrbMol-v2, 3 runs (2 to 7 atoms): 14 to 28 s each on 4 vCPUs (AMD EPYC, Intel Xeon).", "PBE0-D3(BJ) relaxations and vibrations, in the DFT code, 3 runs (2 to 7 atoms): 5 to 403 s each on 4 vCPUs (AMD EPYC).", "single points in four functionals, with PBE0's charges and bond orders, in the DFT code, 3 runs (2 to 7 atoms): 8 to 90 s each on 4 vCPUs (AMD EPYC).", "CCSD(T) in a triple-zeta basis, and MP2 in a quadruple-zeta one, in the DFT code, 2 runs (5 to 7 atoms): 26 to 52 s each on 8 vCPUs (AMD EPYC).", "CCSD(T) in a triple-zeta basis, and MP2 in a quadruple-zeta one, in the DFT code (2 atoms): 3 s on 4 vCPUs (AMD EPYC).", "PBE0-D3(BJ) single points of the two unrelaxed fragments, in the DFT code (5 atoms): 10 s on 4 vCPUs (AMD EPYC)."]}